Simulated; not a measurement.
{"series": "on hydroxylated α-Al₂O₃(0001), with 15.3 bridging OH per nm²: first SiMe₃(NMe₂) binds at O–H and loses NMe₂ as HNMe₂; and in this step a precursor of Al displaces the grafted silyl group, which leaves with Me", "what_changes": "the rest of the precursor", "about": "These values are gathered from the members' own records, and the series may have further members that aren't given here. A pair of members is compared in the methods that have both. The methods disagree on it if two put it in opposite orders, each by more than any stated margin, and it's otherwise too close to tell if one is within that margin. Signs are counted likewise. A percentage is null where the mean size is within the margin. Agreement between methods doesn't show that they're right.", "quantities": [{"quantity": "the adsorption energy, in eV", "methods_and_checks": ["Plane-wave PAW DFT on slabs in the DFT code, with no zero-point terms. A learned potential proposed the structures, r²SCAN+rVV10 converged them, and any other method is a single point on those. This sort of step hasn't been checked against measurements. Where 17 of our saddles' energies from the gas were set against experiments, mostly for small molecules on silicon and metals, r²SCAN+rVV10 was off by 0.38 eV on average (70% of their mean size), and too low in 16. On the same structures the error was 0.30 eV (55%) in rev-vdW-DF2, 0.28 eV (51%) in RPBE. RPBE has no dispersion term, so can put a state that dispersion binds, as it does a large adsorbed molecule, far too high. The methods' agreement is therefore also counted without it."], "members": [{"member": "AlMe₃ monomer", "note": "Its own record lists a doubt.", "r²SCAN+rVV10": -0.67, "HSE06-D3(BJ)": -0.73, "rev-vdW-DF2": -0.47, "RPBE": 0.9, "ωB97M-V": -0.67}, {"member": "Al₂Me₆", "note": "Its own record lists a doubt. Its path starts with a bond already parted, so its barrier may be only a later part's.", "r²SCAN+rVV10": -0.75, "HSE06-D3(BJ)": -0.88, "rev-vdW-DF2": -0.67, "RPBE": 0.41, "ωB97M-V": -0.82}, {"member": "[AlMe₂(OiPr)]₂", "r²SCAN+rVV10": -1.01, "HSE06-D3(BJ)": -1.15, "rev-vdW-DF2": -0.9, "RPBE": 0.49, "ωB97M-V": -1.11}], "agreement": {"margin": 0.03, "all methods but RPBE": {"on_each_member's_sign": {"agree": 3, "disagree": 0}, "on_each_pair's_order": {"agree": 3, "disagree": 0}}, "all methods": {"on_each_member's_sign": {"agree": 0, "disagree": 3}, "on_each_pair's_order": {"agree": 2, "disagree": 1}}, "HSE06-D3(BJ) against r²SCAN+rVV10": {"on_each_member's_sign": {"agree": 3, "disagree": 0}, "on_each_pair's_order": {"agree": 3, "disagree": 0}, "mean_difference": -0.11, "mean_absolute_difference_as_percent_of_the_mean_size": 13.6, "mean_absolute_difference_in_changes_between_members_as_percent_of_their_mean_size": 23.5}, "rev-vdW-DF2 against r²SCAN+rVV10": {"on_each_member's_sign": {"agree": 3, "disagree": 0}, "on_each_pair's_order": {"agree": 3, "disagree": 0}, "mean_difference": 0.13, "mean_absolute_difference_as_percent_of_the_mean_size": 16.0, "mean_absolute_difference_in_changes_between_members_as_percent_of_their_mean_size": 35.3}, "ωB97M-V against r²SCAN+rVV10": {"on_each_member's_sign": {"agree": 3, "disagree": 0}, "on_each_pair's_order": {"agree": 3, "disagree": 0}, "mean_difference": -0.0567, "mean_absolute_difference_as_percent_of_the_mean_size": 7.0, "mean_absolute_difference_in_changes_between_members_as_percent_of_their_mean_size": 29.4}, "RPBE against r²SCAN+rVV10": {"on_each_member's_sign": {"agree": 0, "disagree": 3}, "on_each_pair's_order": {"agree": 2, "disagree": 1}, "mean_difference": 1.41, "mean_absolute_difference_as_percent_of_the_mean_size": 174.1, "mean_absolute_difference_in_changes_between_members_as_percent_of_their_mean_size": 120.6}}}, {"quantity": "the reaction energy, in eV", "methods_and_checks": ["Plane-wave PAW DFT on slabs in the DFT code, with no zero-point terms. A learned potential proposed the structures, r²SCAN+rVV10 converged them, and any other method is a single point on those. This sort of step hasn't been checked against measurements. Where 17 of our saddles' energies from the gas were set against experiments, mostly for small molecules on silicon and metals, r²SCAN+rVV10 was off by 0.38 eV on average (70% of their mean size), and too low in 16. On the same structures the error was 0.30 eV (55%) in rev-vdW-DF2, 0.28 eV (51%) in RPBE. RPBE has no dispersion term, so can put a state that dispersion binds, as it does a large adsorbed molecule, far too high. The methods' agreement is therefore also counted without it."], "members": [{"member": "AlMe₃ monomer", "note": "Its own record lists a doubt.", "r²SCAN+rVV10": -1.39, "HSE06-D3(BJ)": -1.41, "rev-vdW-DF2": -1.34, "RPBE": -1.53, "ωB97M-V": -1.3}, {"member": "Al₂Me₆", "note": "Its own record lists a doubt. Its path starts with a bond already parted, so its barrier may be only a later part's.", "r²SCAN+rVV10": -1.0, "HSE06-D3(BJ)": -1.14, "rev-vdW-DF2": -1.05, "RPBE": -0.93, "ωB97M-V": -1.06}, {"member": "[AlMe₂(OiPr)]₂", "r²SCAN+rVV10": -1.4, "HSE06-D3(BJ)": -1.5, "rev-vdW-DF2": -1.26, "RPBE": -0.22, "ωB97M-V": -1.44}], "agreement": {"margin": 0.03, "all methods but RPBE": {"on_each_member's_sign": {"agree": 3, "disagree": 0}, "on_each_pair's_order": {"agree": 2, "disagree": 1}}, "all methods": {"on_each_member's_sign": {"agree": 3, "disagree": 0}, "on_each_pair's_order": {"agree": 1, "disagree": 2}}, "HSE06-D3(BJ) against r²SCAN+rVV10": {"on_each_member's_sign": {"agree": 3, "disagree": 0}, "on_each_pair's_order": {"agree": 2, "disagree": 0, "too_close_to_tell": 1}, "mean_difference": -0.0867, "mean_absolute_difference_as_percent_of_the_mean_size": 6.9, "mean_absolute_difference_in_changes_between_members_as_percent_of_their_mean_size": 30.0}, "rev-vdW-DF2 against r²SCAN+rVV10": {"on_each_member's_sign": {"agree": 3, "disagree": 0}, "on_each_pair's_order": {"agree": 2, "disagree": 0, "too_close_to_tell": 1}, "mean_difference": 0.0467, "mean_absolute_difference_as_percent_of_the_mean_size": 6.3, "mean_absolute_difference_in_changes_between_members_as_percent_of_their_mean_size": 47.5}, "ωB97M-V against r²SCAN+rVV10": {"on_each_member's_sign": {"agree": 3, "disagree": 0}, "on_each_pair's_order": {"agree": 2, "disagree": 0, "too_close_to_tell": 1}, "mean_difference": -0.00333, "mean_absolute_difference_as_percent_of_the_mean_size": 5.0, "mean_absolute_difference_in_changes_between_members_as_percent_of_their_mean_size": 37.5}, "RPBE against r²SCAN+rVV10": {"on_each_member's_sign": {"agree": 3, "disagree": 0}, "on_each_pair's_order": {"agree": 1, "disagree": 1, "too_close_to_tell": 1}, "mean_difference": 0.37, "mean_absolute_difference_as_percent_of_the_mean_size": 36.7, "mean_absolute_difference_in_changes_between_members_as_percent_of_their_mean_size": 330.0}}}]}